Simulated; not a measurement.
{"formula": "CuTiF6", "space_group": "I4/mmm", "property": "orbital make-up of the electronic states", "method": {"name": "r²SCAN+U (U = 3 eV on Cu and 1.4 eV on Ti), with Löwdin's projections of the states", "program": "our DFT code", "known_error": "In our tests on eleven compounds of Cr to Ni, VASP's U, which acts on other orbitals than our DFT code's, gave the d states 1 to 9 points more of the valence edge, in one made the lowest empty state another band's, and moved the d states' centre up by up to 0.4 eV and the anion's p down by up to 0.6 in the five where those were compared, while another choice of orbitals often changes a share by 10 to 60% of itself."}, "notes": ["Our DFT code projects the states on free atoms' orbitals, made orthogonal by Löwdin's method, and our own script averages over energy, so counts and shares are approximate.", "A shell's centre is the mean energy of the middle 80% of its filled states, over all its element's atoms, and its marks are the means around their 10% and 90% points. Its count includes its share of the bonds, so a formally empty shell has one too.", "What a shell has below the lowest energy that is counted, as in the 2s bands of N, O and F, is left out, so its count can be short.", "Energies are from the valence-band top, and states are counted down to −12 eV. A shell may have gaps between its marks, so its centre is a mean and needn't be a level. Weight in a distant band can pull a mark far out, and the centre too.", "The U lowers the filled states of the shell that it acts on and raises the empty ones, so these figures depend on its size.", "The shares of the highest filled and the lowest empty state are means over any states that are degenerate with them. Those within 0.3 eV can differ, since a flatter band nearby can outweigh that state.", "The rest of the states lies in shells that aren't named, such as most elements' outer s, or in no orbital, as between the atoms. Most metals' empty p shells aren't projected on, so their neighbours' counts and shares take in part of that weight.", "The remaining notes are on the crystal's structure and ground state.", "In our tests on five chlorides and bromides, the gap in r²SCAN with a U was up to 1.5 eV too narrow. We have tested no fluoride, whose gap may be several eV too narrow.", "r²SCAN+U can choose the wrong magnetic order, or give one to a crystal that really has none.", "With a U, an order of the d orbitals can distort a crystal far more than it really does."], "caution": "The crystal's structure or ground state is in some doubt; see the notes after the results.", "structure": {"cell": {"a": 5.545, "c": 7.572}, "sites": [["Cu", "2a", 0, 0, 0], ["Ti", "2b", 0, 0, 0.5], ["F", "4e", 0, 0, 0.2495], ["F", "8h", 0.263, 0.263, 0]], "relaxed_in": "r²SCAN+U (U = 3 eV on Cu and 1.4 eV on Ti)", "starting_structure": "a calculated one from the Alexandria database"}, "values": {"filled_shells": {"Cu 3d": {"electrons_per_atom": 9.0, "centre_eV": -2.75, "lower_mark_eV": -5.0, "upper_mark_eV": -0.6}, "Ti 3d": {"electrons_per_atom": 1.7, "centre_eV": -3.85, "lower_mark_eV": -5.3, "upper_mark_eV": -2.3}, "F 2p": {"electrons_per_atom": 5.6, "centre_eV": -2.78, "lower_mark_eV": -4.8, "upper_mark_eV": -1.3}}, "shares_within_0.3_eV_of_the_valence_band_top_percent": {"Cu 3d": 63, "F 2p": 32, "Ti 3d": 2, "the rest": 3}, "shares_within_0.3_eV_of_the_conduction_band_bottom_percent": {"Cu 3d": 81, "F 2p": 10, "Ti 3d": 4, "the rest": 4}, "shares_of_the_highest_filled_state_percent": {"Cu 3d": 60, "F 2p": 37, "the rest": 3}, "shares_of_the_lowest_empty_state_percent": {"Cu 3d": 80, "F 2p": 9, "Ti 3d": 7, "the rest": 5}}, "ground_state": {"method": "r²SCAN+U", "program": "our DFT code", "energy_above_hull_meV_per_atom": 13, "magnetic_order": "antiferromagnetic"}, "notes_on_the_results": {"notes": ["The remaining notes are on the crystal's structure and ground state.", "The crystal's relaxation began in space group Fm-3m with 8 atoms in the primitive cell, and didn't keep that symmetry.", "The crystal lies 13 meV per atom above another structure of this formula, one built by analogy in space group P-1.", "The electrons with a U may settle in several states, and this is the lowest that a search found in this cell."]}, "run_times": {"this_property": ["Our DFT code, r²SCAN+U single point with density of states (16 atoms, 108 k-points, 1,008-point k-mesh for the density of states, spin-polarised): 64 s on 16 vCPUs (AMD EPYC)."]}}